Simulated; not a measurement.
{"formula": "YNi2B2C", "space_group": "I4/mmm", "property": "the elastic constants, and the bulk, shear and Young's moduli, in HSE06", "method": {"name": "small strains in HSE06, starting from the crystal as relaxed in HSE06", "program": "dft", "run_in": "HSE06", "as_run": ["The DFT code strained the relaxed crystal in HSE06. Its stresses are corrected for a coarse k-mesh by runs of r²SCAN. r²SCAN has next to no gap there, so a second coarse mesh checks that correction."], "in_general": "The crystal is relaxed in HSE06, with D3 dispersion if its ground state is in HSE06+D3 or has layers, chains or molecules, and strained slightly along each independent direction, in its magnetic order. Each cell's atoms are relaxed on a coarse k-mesh, and r²SCAN's change of stress on a fine one corrects for that, except in magnetic, correlated or nearly gapless insulators. The moduli are Hill's means at 0 K. The DFT code relaxes the crystal and each strained cell's atoms, and gives the stresses. Our own scripts combine them and fit the constants."}, "structure": {"cell": {"a": 3.544, "c": 10.163}, "sites": [["Y", "2a", 0, 0, 0], ["Ni", "4d", 0, 0.5, 0.25], ["B", "4e", 0, 0, 0.3533], ["C", "2b", 0, 0, 0.5]], "relaxed_in": "HSE06", "starting_structure": "a calculated one from the Materials Project"}, "values": {"bulk_modulus_in_HSE06_in_GPa": 194, "shear_modulus_in_HSE06_in_GPa": 76, "Young's_modulus_in_HSE06_in_GPa": 201}, "notes_on_the_results": {"notes": ["The DFT code strained the relaxed crystal in HSE06. Its stresses are corrected for a coarse k-mesh by runs of r²SCAN. r²SCAN has next to no gap there, so a second coarse mesh checks that correction.", "Elastic constants in GPa (atoms relaxed under strains of about 2%, x along a and y in the plane of a and b): C₁₁ = 297, C₁₂ = 135, C₁₃ = 156, C₃₃ = 254, C₄₄ = 68.1, C₆₆ = 123.", "A polycrystal, by Hill's mean: bulk modulus 194 GPa, shear modulus 75.6 GPa, Young's modulus 201 GPa, Poisson's ratio 0.33.", "With 432 k-points on the coarse mesh in place of 243, the bulk and shear moduli are 194 and 74.3 GPa, and single strains' stiffnesses move by up to 7%.", "Held at HSE06's lattice and not its own, and with its atoms relaxed, r²SCAN gives a bulk modulus of 201 GPa and a shear modulus of 76.9 GPa."], "on_the_method": {"caveats": ["With 432 k-points on the coarse mesh in place of 243, the bulk and shear moduli are 194 and 74.3 GPa, and single strains' stiffnesses move by up to 7%."]}}, "run_times": {"this_calculation": ["r²SCAN relaxation in a fixed cell for the elastic constants, 5 runs (6 atoms, 19×19×19 k-mesh): from 28 s (3 steps) to 97 s (5 steps) on 16 vCPUs, summing to 6.2 min.", "HSE06 relaxation in a fixed cell for the elastic constants, 4 runs (6 atoms, 243 k-points): from 88 s (5 steps) to 2.2 min (4 steps) on 16 vCPUs (AMD EPYC), summing to 7.4 min.", "r²SCAN single point for the elastic constants, 8 runs (6 atoms): from 5 s (243 k-points) to 13 s (432 k-points) on 4 vCPUs (Intel Xeon), summing to 66 s.", "r²SCAN single point for the elastic constants, 4 runs (6 atoms, 19×19×19 k-mesh): 10 to 22 s each on 16 vCPUs (AMD EPYC), summing to 63 s.", "HSE06 single point for the elastic constants, 4 runs (6 atoms, 432 k-points): 63 to 90 s each on 16 vCPUs, summing to 5.1 min.", "Together these used 5.3 vCPU-hours."]}}